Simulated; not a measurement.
{"material": "Si₀.₅₉₃₇₅Ge₀.₄₀₆₂₅/Si on Si(110)", "family": "junctions of silicon, germanium and tin", "design": {"substrate": "Si", "face": "110", "first": "Si0.59375Ge0.40625", "second": "Si"}, "junction": "Si₀.₅₉₃₇₅Ge₀.₄₀₆₂₅/Si on Si(110)", "substrate": "Si", "face": "110", "method": "VASP. Each layer is strained to the substrate's lattice and relaxed in r²SCAN+rVV10. Its band edges are HSE06's, plus the shift that spin–orbit coupling gives the valence edge in r²SCAN. A superlattice of the two, relaxed in r²SCAN, lines them up. An alloy's conduction edge is the centre of its lowest unfolded valley. Its valence edge comes from the centre of its cell's three top levels, split again by the standard three-band formula, with its parents' calculated splitting under this strain and the cell's own strength of spin–orbit coupling.", "check_against_measurements": {"summary": "Against 19 measured junctions on (001), the barrier for holes missed by 0.10 eV on average, which passed narrowly. Most were measured by only one laboratory each, 17 have pure silicon as one side, and only three differ in tin, by up to 10%. The four barriers for electrons all join silicon to alloys with at most 35% germanium, so those in germanium-rich or tin alloys are unchecked, as are junctions of germanium with its tin alloys, the (110) face and the gaps.", "properties": {"barrier for holes": {"bar": "met", "least_change_taken_as_resolved": "0.2 eV"}, "barrier for electrons": {"bar": "missed, with only four measured junctions against the six needed, though those were 0.05 eV off on average", "least_change_taken_as_resolved": "0.2 eV"}}}, "limits": "The atoms are at rest and the interfaces abrupt. Each layer is taken as coherent and uniform, whether or not it could be grown so. This method's gaps are mostly too small, by up to about 0.3 eV in cubic III–V compounds, 0.5 in cubic II–VI ones and 0.9 in ZnO, so it can close a narrow gap that is really open. Against the centre of the top levels in cells of 256 atoms, in r²SCAN without spin–orbit coupling, an alloy's valence edge was mostly within 0.04 eV, but up to 0.12 too low in alloys of very unlike anions, whose highest, partly localised level lay up to 0.18 above it. The small cell also mixes the valleys, so the conduction edge can lie 0.3 eV above the cell's lowest level, and is then uncertain by about 0.1.", "definition": "A barrier is the step in energy that a carrier meets in passing from the first layer into the second, as the mean of the superlattice's two interfaces. For electrons it is the second layer's conduction edge less the first's, and for holes the first layer's valence edge less the second's.", "barriers_eV": {"HSE06": {"electrons": -0.095, "holes": 0.423}, "HSE06 with spin–orbit coupling": {"electrons": -0.095, "holes": 0.445}}, "alignment_as_calculated": "of type II, with electrons in the second layer and holes in the first, whose edges lie 0.68 eV apart, though its smaller barrier is near enough to zero for the method's error to change the type", "first_layer": {"material": "Si0.59375Ge0.40625", "cell": "one special quasirandom structure of 32 atoms", "unstrained_a_by_Vegards_law_A": 5.521, "mean_strain_in_plane_percent": -1.61, "strain_along_growth_axis_percent": 0.57, "mean_tensile_stress_in_plane_GPa": -3.1, "mean_bond_lengths_A": {"Ge–Ge": 2.411, "Si–Ge": 2.379, "Si–Si": 2.338}, "band_gap_eV": {"HSE06": 0.811, "HSE06 with spin–orbit coupling": 0.772}, "HSE06_valleys_above_conduction_edge_eV": {"Δ": [0.17, 0.16, 0.0], "X": [0.27, 0.27, 0.05], "L": [0.95, 0.92, 0.67, 0.66], "Γ": [1.94]}, "splitting_of_top_two_valence_bands_from_its_parents_under_this_strain_eV": 0.085, "small_cells_own_highest_level_above_the_valence_edge_eV": 0.003, "structure_before_relaxing": {"cell_A": [[7.682, 0.0, 0.0], [0.0, 10.864, 0.0], [0.0, 0.0, 7.884]], "symbols": ["Ge", "Si", "Si", "Si", "Ge", "Si", "Ge", "Si", "Ge", "Ge", "Si", "Si", "Si", "Ge", "Ge", "Ge", "Ge", "Si", "Si", "Si", "Si", "Si", "Si", "Ge", "Si", "Si", "Si", "Ge", "Si", "Ge", "Ge", "Si"], "positions_A": [[0.0, 0.0, 0.986], [0.0, 1.358, 2.957], [1.92, 2.716, 2.957], [1.92, 4.074, 0.986], [0.0, 0.0, 4.928], [0.0, 1.358, 6.899], [1.92, 2.716, 6.899], [1.92, 4.074, 4.928], [0.0, 5.432, 0.986], [0.0, 6.79, 2.957], [1.92, 8.148, 2.957], [1.92, 9.506, 0.986], [0.0, 5.432, 4.928], [0.0, 6.79, 6.899], [1.92, 8.148, 6.899], [1.92, 9.506, 4.928], [3.841, 0.0, 0.986], [3.841, 1.358, 2.957], [5.762, 2.716, 2.957], [5.762, 4.074, 0.986], [3.841, 0.0, 4.928], [3.841, 1.358, 6.899], [5.762, 2.716, 6.899], [5.762, 4.074, 4.928], [3.841, 5.432, 0.986], [3.841, 6.79, 2.957], [5.762, 8.148, 2.957], [5.762, 9.506, 0.986], [3.841, 5.432, 4.928], [3.841, 6.79, 6.899], [5.762, 8.148, 6.899], [5.762, 9.506, 4.928]]}, "structure_after_relaxing": {"cell_A": [[7.682, 0.0, 0.0], [0.0, 10.864, 0.0], [0.0, 0.0, 7.853]], "symbols": ["Ge", "Si", "Si", "Si", "Ge", "Si", "Ge", "Si", "Ge", "Ge", "Si", "Si", "Si", "Ge", "Ge", "Ge", "Ge", "Si", "Si", "Si", "Si", "Si", "Si", "Ge", "Si", "Si", "Si", "Ge", "Si", "Ge", "Ge", "Si"], "positions_A": [[0.026, 0.033, 0.996], [0.003, 1.405, 2.941], [1.929, 2.729, 2.955], [1.952, 4.051, 1.013], [-0.03, 0.041, 4.894], [-0.019, 1.374, 6.875], [1.932, 2.736, 6.861], [1.925, 4.077, 4.875], [-0.007, 5.388, 0.995], [-0.0, 6.801, 2.971], [1.952, 8.151, 2.924], [1.926, 9.494, 1.011], [0.024, 5.41, 4.894], [0.004, 6.749, 6.844], [1.929, 8.174, 6.894], [1.953, 9.52, 4.877], [3.816, 0.04, 0.992], [3.839, 1.379, 2.968], [5.755, 2.709, 2.924], [5.729, 4.029, 0.99], [3.869, 0.044, 4.897], [3.861, 1.348, 6.847], [5.751, 2.713, 6.892], [5.758, 4.055, 4.901], [3.848, 5.41, 1.018], [3.84, 6.773, 2.943], [5.729, 8.145, 2.977], [5.758, 9.484, 1.015], [3.817, 5.431, 4.873], [3.836, 6.719, 6.874], [5.752, 8.166, 6.836], [5.729, 9.515, 4.874]]}}, "second_layer": {"material": "Si", "cell": "four atoms", "unstrained_a_by_Vegards_law_A": 5.432, "mean_strain_in_plane_percent": 0.0, "strain_along_growth_axis_percent": -0.0, "mean_tensile_stress_in_plane_GPa": 0.0, "mean_bond_lengths_A": {"Si–Si": 2.352}, "band_gap_eV": {"HSE06": 1.138, "HSE06 with spin–orbit coupling": 1.123}, "HSE06_valleys_above_conduction_edge_eV": {"Δ": [-0.0, -0.0, 0.0], "X": [0.15, 0.15, 0.15], "L": [1.1, 1.1, 1.1, 1.1], "Γ": [2.18]}, "r2SCAN_splitting_of_top_two_valence_bands_eV": 0.0, "structure_before_relaxing": {"cell_A": [[3.841, 0.0, 0.0], [0.0, 5.432, 0.0], [0.0, 0.0, 3.841]], "symbols": ["Si", "Si", "Si", "Si"], "positions_A": [[0.0, 0.0, 0.96], [0.0, 1.358, 2.881], [1.92, 2.716, 2.881], [1.92, 4.074, 0.96]]}, "structure_after_relaxing": {"cell_A": [[3.841, 0.0, 0.0], [0.0, 5.432, 0.0], [0.0, 0.0, 3.841]], "symbols": ["Si", "Si", "Si", "Si"], "positions_A": [[0.0, 0.0, 0.96], [0.0, 1.358, 2.881], [1.92, 2.716, 2.881], [1.92, 4.074, 0.96]]}}, "superlattice_before_relaxing": {"cell_A": [[7.682, 0.0, 0.0], [0.0, 10.864, 0.0], [0.0, 0.0, 31.069]], "symbols": ["Ge", "Si", "Si", "Si", "Ge", "Si", "Ge", "Si", "Ge", "Ge", "Si", "Si", "Si", "Ge", "Ge", "Ge", "Ge", "Si", "Si", "Si", "Si", "Si", "Si", "Ge", "Si", "Si", "Si", "Ge", "Si", "Ge", "Ge", "Si", "Ge", "Si", "Si", "Si", "Ge", "Si", "Ge", "Si", "Ge", "Ge", "Si", "Si", "Si", "Ge", "Ge", "Ge", "Ge", "Si", "Si", "Si", "Si", "Si", "Si", "Ge", "Si", "Si", "Si", "Ge", "Si", "Ge", "Ge", "Si", "Si", "Si", "Si", "Si", "Si", "Si", "Si", "Si", "Si", "Si", "Si", "Si", "Si", "Si", "Si", "Si", "Si", "Si", "Si", "Si", "Si", "Si", "Si", "Si", "Si", "Si", "Si", "Si", "Si", "Si", "Si", "Si", "Si", "Si", "Si", "Si", "Si", "Si", "Si", "Si", "Si", "Si", "Si", "Si", "Si", "Si", "Si", "Si", "Si", "Si", "Si", "Si", "Si", "Si", "Si", "Si", "Si", "Si", "Si", "Si", "Si", "Si", "Si", "Si"], "positions_A": [[0.026, 0.033, 0.996], [0.003, 1.405, 2.941], [1.929, 2.729, 2.955], [1.952, 4.051, 1.013], [7.652, 0.041, 4.894], [7.663, 1.374, 6.875], [1.932, 2.736, 6.861], [1.925, 4.077, 4.875], [7.675, 5.388, 0.995], [7.682, 6.801, 2.971], [1.952, 8.151, 2.924], [1.926, 9.494, 1.011], [0.024, 5.41, 4.894], [0.004, 6.749, 6.844], [1.929, 8.174, 6.894], [1.953, 9.52, 4.877], [3.816, 0.04, 0.992], [3.839, 1.379, 2.968], [5.755, 2.709, 2.924], [5.729, 4.029, 0.99], [3.869, 0.044, 4.897], [3.861, 1.348, 6.847], [5.751, 2.713, 6.892], [5.758, 4.055, 4.901], [3.848, 5.41, 1.018], [3.84, 6.773, 2.943], [5.729, 8.145, 2.977], [5.758, 9.484, 1.015], [3.817, 5.431, 4.873], [3.836, 6.719, 6.874], [5.752, 8.166, 6.836], [5.729, 9.515, 4.874], [0.026, 0.033, 8.848], [0.003, 1.405, 10.794], [1.929, 2.729, 10.807], [1.952, 4.051, 8.866], [7.652, 0.041, 12.747], [7.663, 1.374, 14.728], [1.932, 2.736, 14.713], [1.925, 4.077, 12.728], [7.675, 5.388, 8.847], [7.682, 6.801, 10.824], [1.952, 8.151, 10.777], [1.926, 9.494, 8.864], [0.024, 5.41, 12.747], [0.004, 6.749, 14.697], [1.929, 8.174, 14.746], [1.953, 9.52, 12.73], [3.816, 0.04, 8.844], [3.839, 1.379, 10.821], [5.755, 2.709, 10.777], [5.729, 4.029, 8.843], [3.869, 0.044, 12.749], [3.861, 1.348, 14.7], [5.751, 2.713, 14.745], [5.758, 4.055, 12.753], [3.848, 5.41, 8.871], [3.84, 6.773, 10.795], [5.729, 8.145, 10.829], [5.758, 9.484, 8.867], [3.817, 5.431, 12.725], [3.836, 6.719, 14.727], [5.752, 8.166, 14.688], [5.729, 9.515, 12.727], [0.0, 0.0, 16.665], [0.0, 1.358, 18.586], [1.92, 2.716, 18.586], [1.92, 4.074, 16.665], [0.0, 0.0, 20.506], [0.0, 1.358, 22.427], [1.92, 2.716, 22.427], [1.92, 4.074, 20.506], [0.0, 0.0, 24.347], [0.0, 1.358, 26.268], [1.92, 2.716, 26.268], [1.92, 4.074, 24.347], [0.0, 0.0, 28.188], [0.0, 1.358, 30.109], [1.92, 2.716, 30.109], [1.92, 4.074, 28.188], [0.0, 5.432, 16.665], [0.0, 6.79, 18.586], [1.92, 8.148, 18.586], [1.92, 9.506, 16.665], [0.0, 5.432, 20.506], [0.0, 6.79, 22.427], [1.92, 8.148, 22.427], [1.92, 9.506, 20.506], [0.0, 5.432, 24.347], [0.0, 6.79, 26.268], [1.92, 8.148, 26.268], [1.92, 9.506, 24.347], [0.0, 5.432, 28.188], [0.0, 6.79, 30.109], [1.92, 8.148, 30.109], [1.92, 9.506, 28.188], [3.841, 0.0, 16.665], [3.841, 1.358, 18.586], [5.762, 2.716, 18.586], [5.762, 4.074, 16.665], [3.841, 0.0, 20.506], [3.841, 1.358, 22.427], [5.762, 2.716, 22.427], [5.762, 4.074, 20.506], [3.841, 0.0, 24.347], [3.841, 1.358, 26.268], [5.762, 2.716, 26.268], [5.762, 4.074, 24.347], [3.841, 0.0, 28.188], [3.841, 1.358, 30.109], [5.762, 2.716, 30.109], [5.762, 4.074, 28.188], [3.841, 5.432, 16.665], [3.841, 6.79, 18.586], [5.762, 8.148, 18.586], [5.762, 9.506, 16.665], [3.841, 5.432, 20.506], [3.841, 6.79, 22.427], [5.762, 8.148, 22.427], [5.762, 9.506, 20.506], [3.841, 5.432, 24.347], [3.841, 6.79, 26.268], [5.762, 8.148, 26.268], [5.762, 9.506, 24.347], [3.841, 5.432, 28.188], [3.841, 6.79, 30.109], [5.762, 8.148, 30.109], [5.762, 9.506, 28.188]]}, "superlattice_after_relaxing": {"cell_A": [[7.682, 0.0, 0.0], [0.0, 10.864, 0.0], [0.0, 0.0, 31.069]], "symbols": ["Ge", "Si", "Si", "Si", "Ge", "Si", "Ge", "Si", "Ge", "Ge", "Si", "Si", "Si", "Ge", "Ge", "Ge", "Ge", "Si", "Si", "Si", "Si", "Si", "Si", "Ge", "Si", "Si", "Si", "Ge", "Si", "Ge", "Ge", "Si", "Ge", "Si", "Si", "Si", "Ge", "Si", "Ge", "Si", "Ge", "Ge", "Si", "Si", "Si", "Ge", "Ge", "Ge", "Ge", "Si", "Si", "Si", "Si", "Si", "Si", "Ge", "Si", "Si", "Si", "Ge", "Si", "Ge", "Ge", "Si", "Si", "Si", "Si", "Si", "Si", "Si", "Si", "Si", "Si", "Si", "Si", "Si", "Si", "Si", "Si", "Si", "Si", "Si", "Si", "Si", "Si", "Si", "Si", "Si", "Si", "Si", "Si", "Si", "Si", "Si", "Si", "Si", "Si", "Si", "Si", "Si", "Si", "Si", "Si", "Si", "Si", "Si", "Si", "Si", "Si", "Si", "Si", "Si", "Si", "Si", "Si", "Si", "Si", "Si", "Si", "Si", "Si", "Si", "Si", "Si", "Si", "Si", "Si", "Si"], "positions_A": [[0.029, 0.018, 0.988], [0.003, 1.403, 2.927], [1.929, 2.733, 2.937], [1.952, 4.052, 0.987], [7.651, 0.046, 4.887], [7.662, 1.374, 6.872], [1.931, 2.735, 6.855], [1.925, 4.069, 4.866], [7.68, 5.414, 0.959], [7.683, 6.797, 2.963], [1.953, 8.149, 2.918], [1.926, 9.463, 0.981], [0.025, 5.404, 4.886], [0.005, 6.747, 6.837], [1.93, 8.176, 6.884], [1.954, 9.526, 4.867], [3.813, 0.027, 0.988], [3.839, 1.378, 2.959], [5.755, 2.716, 2.906], [5.73, 4.052, 0.977], [3.87, 0.052, 4.894], [3.862, 1.35, 6.848], [5.752, 2.712, 6.888], [5.758, 4.047, 4.892], [3.842, 5.436, 0.988], [3.839, 6.767, 2.938], [5.728, 8.144, 2.97], [5.757, 9.463, 0.991], [3.818, 5.423, 4.865], [3.836, 6.717, 6.865], [5.752, 8.167, 6.83], [5.729, 9.518, 4.867], [0.026, 0.034, 8.847], [0.004, 1.408, 10.793], [1.928, 2.733, 10.803], [1.952, 4.05, 8.86], [7.651, 0.04, 12.743], [7.657, 1.353, 14.74], [1.926, 2.722, 14.713], [1.925, 4.071, 12.731], [7.675, 5.389, 8.846], [7.683, 6.796, 10.831], [1.953, 8.148, 10.772], [1.926, 9.493, 8.858], [0.023, 5.41, 12.763], [-0.001, 6.744, 14.727], [1.925, 8.18, 14.743], [1.954, 9.521, 12.723], [3.817, 0.04, 8.846], [3.839, 1.382, 10.823], [5.755, 2.712, 10.772], [5.73, 4.029, 8.837], [3.87, 0.049, 12.754], [3.866, 1.336, 14.722], [5.756, 2.711, 14.744], [5.758, 4.051, 12.752], [3.848, 5.407, 8.862], [3.84, 6.766, 10.789], [5.728, 8.14, 10.829], [5.758, 9.482, 8.866], [3.818, 5.43, 12.724], [3.841, 6.734, 14.717], [5.756, 8.193, 14.71], [5.729, 9.514, 12.725], [-0.004, 0.016, 16.673], [-0.001, 1.36, 18.6], [1.92, 2.712, 18.602], [1.921, 4.073, 16.692], [0.001, -0.005, 20.513], [-0.0, 1.36, 22.429], [1.921, 2.718, 22.432], [1.92, 4.079, 20.514], [-0.0, 0.001, 24.349], [-0.001, 1.356, 26.27], [1.92, 2.712, 26.272], [1.921, 4.073, 24.354], [0.001, 0.002, 28.193], [0.005, 1.38, 30.096], [1.926, 2.729, 30.109], [1.92, 4.079, 28.186], [-0.006, 5.406, 16.698], [-0.002, 6.792, 18.593], [1.919, 8.149, 18.592], [1.92, 9.538, 16.696], [-0.0, 5.436, 20.514], [-0.0, 6.791, 22.433], [1.92, 8.147, 22.437], [1.92, 9.501, 20.516], [-0.0, 5.431, 24.349], [-0.001, 6.794, 26.262], [1.92, 8.151, 26.274], [1.921, 9.508, 24.353], [0.001, 5.431, 28.174], [0.004, 6.794, 30.08], [1.925, 8.142, 30.111], [1.921, 9.507, 28.196], [3.845, 0.014, 16.669], [3.841, 1.361, 18.594], [5.762, 2.71, 18.604], [5.761, 4.052, 16.678], [3.84, -0.004, 20.509], [3.84, 1.359, 22.426], [5.761, 2.718, 22.431], [5.761, 4.08, 20.514], [3.841, 0.002, 24.346], [3.841, 1.357, 26.267], [5.761, 2.714, 26.273], [5.761, 4.073, 24.353], [3.84, -0.002, 28.185], [3.836, 1.373, 30.086], [5.756, 2.719, 30.11], [5.762, 4.077, 28.19], [3.846, 5.404, 16.695], [3.842, 6.794, 18.589], [5.762, 8.149, 18.59], [5.761, 9.527, 16.688], [3.84, 5.437, 20.513], [3.841, 6.79, 22.436], [5.761, 8.147, 22.433], [5.761, 9.504, 20.512], [3.841, 5.432, 24.356], [3.841, 6.794, 26.275], [5.762, 8.152, 26.269], [5.761, 9.509, 24.349], [3.84, 5.43, 28.19], [3.837, 6.774, 30.118], [5.758, 8.122, 30.089], [5.761, 9.508, 28.192]]}, "run_times": ["r²SCAN+rVV10 relaxation of a strained layer in VASP, 2 runs (4 to 32 atoms): 40 to 766 s each on 16 vCPUs (Intel Xeon).", "r²SCAN and HSE06 levels of a strained layer in VASP, 2 runs (4 to 32 atoms): 31 to 1,350 s each on 16 vCPUs (AMD EPYC, Intel Xeon).", "r²SCAN levels of a strained layer, without and with spin–orbit coupling, in VASP, 2 runs (4 to 32 atoms): 21 to 362 s each on 16 vCPUs (AMD EPYC, Intel Xeon).", "r²SCAN relaxation of the superlattice in VASP (128 atoms): 913 s on 60 vCPUs (AMD EPYC)."]}